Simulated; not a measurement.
{"material": "amorphous SiO₂/largely crystalline HfO₂ with an oxide layer of 75% Te and 25% Sr", "family": "dipole layers between amorphous silica and largely crystalline hafnia", "design": {"dopant": "Sr", "codopant": "Te", "share": 75}, "added_cations_1e14_per_cm2": {"Sr": 1.81, "Te": 5.44}, "method": "Learned potentials made this structure. NEP89 quenched the two films, and PET-MAD relaxed them, and then, with every mass set to 25 u, melted the middle of the stack at 5000 K, held it at 3200 K for 4.5 ps, cooled it to 1400 K in 9 ps and then to 100 K, and relaxed it. r²SCAN at 500 eV (PAW, Γ point, dipole correction) then relaxed it for up to 12 steps, towards 0.12 eV/Å. Atoms tagged 0 stayed where the potentials put them, and those tagged 2 moved as one body. The undoped stacks' and crystalline oxides' values were calculated beforehand in the DFT code, with the same PAW files. A threshold shift is the vacuum step of a blank, which is the same stack with a layer of HfO₂, less this stack's.", "check_against_measurements": "This method missed its check: for six elements, differences between mean shifts were 0.32 V off, where 0.25 was allowed and predicting no change gives 0.44. That supports a large change's direction, and not its size. The other quantities are unchecked. Measured with Sr alone, in other stacks: the most negative of five caps of unknown dose (Kirsch et al., Applied Physics Letters, 2008), whose shifts were 0.25 to 0.6 V in size (Sivasubramani et al., VLSI Symposium 2007). No measured shift was compared for Te.", "limits": "There is no silicon channel, gate metal or fixed charge, and the layer was put at the interface by hand. The potentials have no explicit long-range electrostatics. PET-MAD's energies favour large dipoles more than r²SCAN's do, so it probably exaggerates differences between layers. The slab's free faces can set its gap. The melt's height is fixed by an assumed volume for each oxide, which the added thickness mostly repeats.", "note": "This is one small glass. Its step scatters from glass to glass by 0.6 to 1.2 V, depending on the layer, so only the mean of many is a prediction. A state's shares are as the DFT code divides it among the atoms, and another division would give other shares.", "zero_of_the_shifts": "The blank only adds HfO₂ to HfO₂, which should shift nothing, yet its vacuum step lies 0.26 ± 0.05 V from that of the stack with no layer, for an unknown cause. So the zero of these shifts is unsure by about that much, and those from the blank were mostly more negative than the measured ones.", "threshold_shift_of_all_cells_V": {"mean": -0.873, "standard_error": 0.079, "cells": 127, "mean_from_the_stack_with_no_layer": -0.61}, "r2SCAN": {"vacuum_step_hafnia_less_silica_eV": -0.485, "slab_gap_eV": 3.782, "highest_filled_state_shares": {"O": 0.95, "Si": 0.0, "Hf": 0.04, "Sr": 0.0, "Te": 0.01}, "lowest_empty_state_shares": {"O": 0.44, "Si": 0.03, "Hf": 0.01, "Sr": 0.01, "Te": 0.51}, "threshold_shift_V": -1.355, "largest_force_left_eV_per_angstrom": 0.077, "dopants": {"Sr": {"effective_coordination_number": 4.62, "oxygen_bond_angstrom": 2.562, "share_of_its_oxygens_on_Si": 0.38, "share_of_its_oxygens_on_Hf": 0.25}, "Te": {"effective_coordination_number": 3.33, "oxygen_bond_angstrom": 1.925, "share_of_its_oxygens_on_Si": 0.21, "share_of_its_oxygens_on_Hf": 0.47}}, "Si_O_Si_bridges": 45, "oxygens_on_one_Si": 6, "O_O_bonds": 0}, "structure_from_the_learned_potentials": {"cell_angstrom": [10.5, 10.5, 30.0], "elements": "O Si O Si O O Si Si O Si O Si O O O O Si O O O O Si Si O O O Si O O O O O Si O O O O Si O O O O Si O O Si Si Si O O O Si O O Si O O O O O O Si Si O O O O O Si Si Si Si O Hf O O Hf O O O Hf Hf O O O Hf O Hf O Hf O O Hf O O O O Hf O O O O O Hf Hf O O Hf Hf O O Hf Hf O Hf O O Hf O O O O O O O O Hf O Hf O Hf O O O O O O Hf O O O Hf Hf Hf O Sr O Te Te O O O O Te O O Te O O Sr Te O O O O Te", "tags": "0011100001111100010101111001100101010111011010111111001101100000000000111122222221121211112122221211111121212222222221211112222111221212111121111111111111111111111111", "positions_angstrom": [[10.264, 2.8, 5.45], [2.263, 7.018, 6.995], [2.562, 4.589, 12.945], [6.992, 9.861, 12.343], [3.607, 7.735, 11.07], [3.798, 2.827, 8.24], [10.419, 5.594, 7.49], [8.931, 3.667, 5.959], [3.517, 6.931, 5.992], [6.257, 6.978, 13.53], [5.738, 2.054, 9.873], [4.089, 2.278, 9.728], [8.553, 4.278, 11.595], [3.87, 0.642, 9.921], [2.628, 7.058, 8.575], [5.298, 7.05, 7.816], [6.586, 6.3, 8.408], [6.828, 8.339, 12.832], [7.691, 7.498, 8.473], [8.835, 6.671, 10.7], [1.378, 5.684, 6.812], [10.001, 0.358, 12.344], [3.56, 8.026, 12.679], [9.256, 2.437, 9.958], [0.374, 0.18, 10.978], [4.754, 1.205, 6.298], [3.985, 2.627, 6.635], [6.323, 10.066, 10.867], [7.606, 4.856, 17.262], [5.816, 10.239, 8.269], [1.142, 0.468, 6.081], [4.594, 6.988, 13.411], [9.658, 3.0, 8.521], [1.98, 7.907, 13.141], [2.437, 2.69, 6.087], [10.399, 7.915, 14.734], [10.167, 6.987, 8.267], [7.67, 5.588, 11.138], [3.235, 3.19, 10.756], [4.04, 9.552, 12.992], [7.506, 3.908, 5.173], [1.143, 8.162, 10.438], [5.523, 0.394, 9.751], [3.308, 9.922, 7.391], [0.644, 3.739, 11.437], [5.055, 7.336, 6.228], [0.411, 9.504, 9.881], [9.043, 7.533, 9.317], [6.63, 5.564, 9.875], [9.665, 1.946, 12.514], [9.368, 9.06, 9.658], [2.196, 4.243, 11.419], [1.452, 8.335, 6.487], [1.031, 9.946, 8.487], [2.388, 7.162, 10.155], [0.419, 10.226, 13.512], [5.306, 8.948, 6.005], [6.781, 5.863, 12.434], [5.688, 8.816, 15.273], [5.923, 6.235, 5.363], [10.247, 4.506, 8.673], [1.723, 9.815, 7.065], [6.281, 4.722, 5.934], [6.855, 5.044, 7.424], [4.933, 3.802, 6.006], [8.547, 2.899, 7.342], [9.44, 5.187, 6.269], [0.447, 2.175, 7.936], [0.943, 2.064, 6.366], [4.836, 10.209, 6.963], [1.057, 8.872, 14.177], [9.65, 3.106, 11.385], [2.388, 5.288, 19.178], [0.6, 9.296, 19.483], [0.621, 6.41, 24.764], [0.616, 8.852, 24.825], [9.371, 2.464, 24.402], [2.367, 6.459, 22.805], [4.116, 6.409, 24.762], [2.368, 1.212, 22.821], [2.367, 7.705, 24.394], [4.166, 4.072, 19.453], [2.344, 2.838, 15.012], [9.367, 9.184, 23.012], [2.407, 8.004, 19.06], [5.87, 2.464, 24.403], [4.092, 0.115, 21.165], [5.86, 1.552, 20.701], [8.578, 10.123, 12.263], [2.381, 6.676, 20.691], [5.864, 6.463, 22.804], [0.753, 3.409, 17.355], [0.62, 5.047, 23.287], [2.368, 3.93, 23.006], [7.619, 8.852, 24.827], [0.618, 3.609, 24.822], [7.636, 0.096, 21.141], [9.368, 7.708, 24.395], [5.819, 2.888, 19.088], [4.112, 7.866, 20.895], [7.625, 7.875, 20.969], [5.779, 5.39, 19.195], [4.103, 2.649, 20.95], [9.316, 6.667, 20.632], [4.118, 10.298, 23.303], [0.6, 0.109, 21.214], [9.371, 6.46, 22.808], [0.713, 4.148, 19.325], [7.619, 10.3, 23.305], [5.87, 3.934, 23.008], [7.619, 1.167, 24.78], [2.369, 2.462, 24.403], [0.618, 10.299, 23.304], [9.372, 3.93, 23.004], [7.622, 5.046, 23.284], [0.622, 1.165, 24.78], [4.116, 8.85, 24.823], [9.293, 1.458, 20.72], [4.119, 1.164, 24.779], [3.678, 3.767, 17.03], [4.09, 5.324, 21.135], [7.646, 2.677, 20.877], [0.499, 2.594, 20.573], [5.869, 9.188, 23.016], [7.622, 3.609, 24.818], [5.869, 1.216, 22.821], [5.867, 7.706, 24.394], [0.579, 7.804, 20.84], [7.57, 9.347, 19.471], [9.182, 7.992, 18.995], [4.118, 5.046, 23.286], [2.367, 9.185, 23.012], [7.594, 5.343, 21.044], [9.369, 1.211, 22.822], [0.726, 9.12, 17.418], [7.616, 6.412, 24.758], [2.307, 0.015, 19.331], [2.365, 1.409, 20.728], [0.672, 5.312, 21.134], [5.838, 0.137, 19.291], [4.118, 3.607, 24.819], [7.473, 4.131, 19.28], [4.185, 9.359, 19.447], [5.872, 6.772, 20.674], [2.091, 5.645, 10.625], [8.502, 7.739, 16.412], [6.887, 6.466, 14.923], [2.314, 2.394, 17.015], [8.908, 1.207, 17.148], [9.473, 0.06, 19.264], [3.769, 9.457, 17.383], [7.702, 2.228, 16.061], [5.922, 8.154, 19.097], [3.355, 4.468, 14.849], [9.431, 5.106, 19.226], [7.82, 10.146, 17.353], [7.416, 4.24, 15.504], [2.077, 5.657, 15.372], [2.543, 2.71, 19.059], [0.296, 5.725, 13.719], [4.88, 10.284, 14.612], [2.199, 9.388, 15.232], [8.718, 2.397, 18.664], [9.108, 4.643, 14.924], [6.321, 0.393, 13.423], [2.37, 8.282, 16.921]]}, "structure_after_r2SCAN": {"cell_angstrom": [10.5, 10.5, 30.0], "elements": "O Si O Si O O Si Si O Si O Si O O O O Si O O O O Si Si O O O Si O O O O O Si O O O O Si O O O O Si O O Si Si Si O O O Si O O Si O O O O O O Si Si O O O O O Si Si Si Si O Hf O O Hf O O O Hf Hf O O O Hf O Hf O Hf O O Hf O O O O Hf O O O O O Hf Hf O O Hf Hf O O Hf Hf O Hf O O Hf O O O O O O O O Hf O Hf O Hf O O O O O O Hf O O O Hf Hf Hf O Sr O Te Te O O O O Te O O Te O O Sr Te O O O O Te", "tags": "0011100001111100010101111001100101010111011010111111001101100000000000111122222221121211112122221211111121212222222221211112222111221212111121111111111111111111111111", "positions_angstrom": [[10.264, 2.8, 5.45], [2.263, 7.018, 6.995], [2.582, 4.696, 12.944], [7.01, 9.929, 12.296], [3.607, 7.774, 11.082], [3.798, 2.827, 8.24], [10.419, 5.594, 7.49], [8.931, 3.667, 5.959], [3.517, 6.931, 5.992], [6.267, 7.047, 13.458], [5.746, 2.096, 9.845], [4.093, 2.319, 9.741], [8.536, 4.286, 11.575], [3.884, 0.679, 9.934], [2.628, 7.058, 8.575], [5.298, 7.05, 7.816], [6.586, 6.3, 8.408], [6.805, 8.415, 12.777], [7.691, 7.498, 8.473], [8.831, 6.681, 10.688], [1.378, 5.684, 6.812], [10.007, 0.405, 12.307], [3.562, 8.092, 12.691], [9.267, 2.451, 9.962], [0.378, 0.218, 10.945], [4.754, 1.205, 6.298], [3.985, 2.627, 6.635], [6.347, 10.12, 10.828], [7.454, 5.237, 17.224], [5.816, 10.239, 8.269], [1.142, 0.468, 6.081], [4.612, 7.06, 13.413], [9.658, 3.0, 8.521], [1.986, 8.007, 13.138], [2.437, 2.69, 6.087], [10.406, 8.019, 14.785], [10.167, 6.987, 8.267], [7.676, 5.598, 11.126], [3.262, 3.241, 10.775], [4.099, 9.598, 13.032], [7.506, 3.908, 5.173], [1.145, 8.182, 10.439], [5.528, 0.441, 9.73], [3.308, 9.922, 7.391], [0.662, 3.748, 11.436], [5.055, 7.336, 6.228], [0.409, 9.515, 9.88], [9.046, 7.541, 9.313], [6.624, 5.568, 9.871], [9.658, 1.98, 12.508], [9.37, 9.068, 9.649], [2.201, 4.296, 11.439], [1.452, 8.335, 6.487], [1.031, 9.946, 8.487], [2.393, 7.185, 10.161], [0.407, 10.285, 13.477], [5.306, 8.948, 6.005], [6.772, 5.9, 12.409], [5.845, 9.08, 15.348], [5.923, 6.235, 5.363], [10.247, 4.506, 8.673], [1.723, 9.815, 7.065], [6.281, 4.722, 5.934], [6.855, 5.044, 7.424], [4.933, 3.802, 6.006], [8.547, 2.899, 7.342], [9.44, 5.187, 6.269], [0.447, 2.175, 7.936], [0.943, 2.064, 6.366], [4.836, 10.209, 6.963], [1.048, 8.953, 14.164], [9.662, 3.141, 11.385], [2.205, 5.858, 19.156], [0.425, 9.836, 19.467], [0.427, 7.002, 24.746], [0.422, 9.443, 24.807], [9.177, 3.055, 24.385], [2.173, 7.051, 22.787], [3.923, 7.0, 24.744], [2.174, 1.803, 22.803], [2.173, 8.297, 24.376], [3.983, 4.623, 19.448], [2.065, 3.305, 15.071], [9.173, 9.776, 22.994], [2.2, 8.58, 19.112], [5.676, 3.055, 24.385], [3.902, 0.689, 21.139], [5.669, 2.11, 20.682], [8.595, 10.148, 12.223], [2.199, 7.238, 20.691], [5.671, 7.055, 22.786], [0.557, 3.983, 17.342], [0.426, 5.638, 23.269], [2.174, 4.521, 22.988], [7.425, 9.444, 24.809], [0.424, 4.2, 24.804], [7.469, 0.663, 21.102], [9.174, 8.299, 24.378], [5.629, 3.435, 19.085], [3.944, 8.436, 20.876], [7.444, 8.439, 20.955], [5.594, 5.936, 19.163], [3.906, 3.218, 20.934], [9.137, 7.232, 20.626], [3.924, 10.89, 23.285], [0.412, 0.669, 21.173], [9.177, 7.051, 22.79], [0.522, 4.724, 19.33], [7.425, 10.891, 23.288], [5.676, 4.526, 22.99], [7.426, 1.758, 24.762], [2.175, 3.053, 24.385], [0.424, 10.89, 23.286], [9.178, 4.521, 22.986], [7.428, 5.638, 23.267], [0.428, 1.756, 24.762], [3.922, 9.442, 24.806], [9.095, 2.037, 20.703], [3.926, 1.756, 24.761], [3.538, 4.103, 16.998], [3.91, 5.896, 21.112], [7.454, 3.252, 20.878], [0.3, 3.166, 20.565], [5.675, 9.78, 22.998], [7.428, 4.2, 24.8], [5.675, 1.807, 22.803], [5.674, 8.298, 24.376], [0.392, 8.375, 20.859], [7.382, 9.881, 19.459], [9.045, 8.567, 19.01], [3.924, 5.637, 23.268], [2.173, 9.776, 22.994], [7.403, 5.915, 21.023], [9.175, 1.802, 22.804], [0.607, 9.652, 17.383], [7.422, 7.003, 24.74], [2.142, 0.599, 19.28], [2.172, 1.962, 20.71], [0.486, 5.883, 21.11], [5.656, 0.687, 19.27], [3.924, 4.198, 24.801], [7.288, 4.671, 19.262], [4.013, 9.906, 19.43], [5.695, 7.318, 20.655], [2.094, 5.668, 10.599], [8.212, 8.224, 16.339], [6.911, 6.651, 14.87], [2.049, 2.865, 17.064], [8.765, 1.642, 17.226], [9.321, 0.657, 19.191], [3.629, 9.83, 17.356], [7.454, 2.551, 16.166], [5.758, 8.692, 19.078], [3.419, 4.652, 14.862], [9.241, 5.672, 19.211], [7.675, 10.585, 17.358], [7.274, 4.485, 15.522], [2.403, 6.076, 15.313], [2.325, 3.285, 19.053], [0.358, 5.726, 14.059], [4.942, 10.429, 14.586], [2.172, 9.55, 15.19], [8.517, 2.911, 18.672], [8.984, 4.668, 14.926], [6.355, 0.484, 13.366], [2.189, 8.684, 16.973]]}, "run_times": ["melt and quench of 2 cells with the learned potential PET-MAD, 64 runs (166 atoms): 2,461 to 4,590 s each on 4 vCPUs (AMD EPYC, Intel Xeon).", "r²SCAN relaxation, 128 runs (166 atoms): 135 to 1,340 s each on 16 vCPUs (AMD EPYC, Intel Xeon).", "HSE06 single point, 3 runs (166 atoms): 553 to 999 s each on 16 vCPUs (AMD EPYC, Intel Xeon)."]}